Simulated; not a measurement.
{"title": "Dissociative adsorption, on bare Rh(111): W(CO)₆ dissociates at its bond to CO", "sort": "dissociative adsorption", "process": "Steps of this sort occur in chemical vapour and atomic layer deposition. These molecules and this surface are one of many combinations that were calculated for comparison, and need not be a working process.", "equation": "W(CO)₆ → W(CO)₅* + CO*", "notation": "A star marks what is bound to the surface. CO is carbonyl.", "surface": "bare Rh(111)", "molecules": ["W(CO)₆, hexacarbonyltungsten"], "series": [{"series": "on several surfaces: W(CO)₆ dissociates at its bond to CO", "what_changes": "the surface", "here": "bare Rh(111)"}, {"series": "on bare Rh(111): M(CO)₆ dissociates at its bond to CO", "what_changes": "the central atom M", "here": "W"}, {"series": "on bare Rh(111): WL₆ dissociates at its bond to L", "what_changes": "the ligand L", "here": "CO"}, {"series": "on bare Rh(111): W(CO)₆ loses one CO after another, the first as it arrives from the gas", "what_changes": "the number of ligands already lost", "here": 0}], "method": {"slab": "The slab was cut from the bulk crystal, with 4 atomic layers. The lowest 2 are held at the bulk's places. The cell has r²SCAN+rVV10's own lattice constants. For this record DFT relaxed all but the 32 held atoms of the slab's 64 (Rh₆₄), in a periodic cell of 10.71 by 10.71 Å at 120° (0.99 nm²) that is 27.5 Å high.", "dft": "Plane-wave PAW DFT in our DFT code, with a cutoff of 540 eV (around which the plane waves fade out), a 3×3 mesh of k-points centred on Γ, Gaussian smearing of 0.2 eV and a dipole correction. Each gas is one molecule in a box, at the same cutoff. Structures were converged on r²SCAN+rVV10's own forces, to 0.03 eV/Å unless a doubt says otherwise, by our optimiser, in which a learned potential only chooses the next point. Each energy is then a single point with a search for lower electronic states, magnetic ones included. That search keeps the metal's magnetic order. The values in rev-vdW-DF2 and RPBE are such single points on r²SCAN+rVV10's structures, and not those methods' own minima or saddles. RPBE has no dispersion term, so can put a state that dispersion binds, as it does a large adsorbed molecule, far too high.", "search": "Paths were searched with the potential PET-MAD (PET-MAD-S 1.6, learned from r²SCAN without spin), with D3(BJ) added. From 6 choices of reacting atoms it relaxed 309 poses with the bonds half made, tried to climb from 42 of them to saddles, and drove the bonds from 30 other starts, and found 22 paths, repeats included. The choices were of these sorts: over one Rh atom; with the molecule's W brought to a Rh atom bonded to nine Rh, and its C to a Rh atom bonded to nine Rh; with only the ligand brought to a Rh atom bonded to nine Rh. A second learned potential made 145 further searches for saddles and relaxed 200 poses of the adsorbed gas. A path, or another reaction altogether, may exist.", "zero_point_terms": "They are harmonic, from the vibrations of 15 atoms at and around the reacting bonds, with all the others held. Each is for r²SCAN+rVV10's own states, and needn't suit a method whose value is between others.", "warnings": "The optimiser's points go through the program's interface for dynamics, which can warn of a trajectory's energy whenever the search jumps to an unrelated structure. A real change of electronic state at a given structure shows against its single point, and is then listed as a doubt."}, "known_errors": ["This sort of step missed our check against measurements. Against 10 barriers from the gas to the dissociation of H₂, CH₄ and NH₃ on elemental metals, derived from experiments, r²SCAN+rVV10 was off by 0.34 eV on average (55% of their mean size), and too low in 9. Of 24 differences over 0.3 eV between those cases, r²SCAN+rVV10 had the right sign in 24, and was off by 0.26 eV (35%) on average. Most of the references are for a rigid face, where ours relaxes. That of H₂ on Ru is on the way in from the gas, where ours is a later saddle. No precursor was checked.", "In 97 random steps of this kind, searched with one potential, a second search with twice the tries found a path more than 0.1 eV lower, or one with no barrier, in 16, where barriers averaged 0.9 eV. Three slower ones hadn't ended, and neither search can find a mechanism that wasn't among its routes.", "On our structures, mostly of non-metals, VASP's single points repeated 133 of r²SCAN+rVV10's barriers to 0.008 eV on average (1% of their mean size), and 159 reaction energies to 0.012 eV (1%). A finer k-mesh moved such values by under 0.01 eV on average (under 1%), and by 0.17 eV at most.", "Energies are electronic ones, extrapolated to no smearing, with no zero-point, thermal or entropy terms and no spin–orbit coupling. They hold for this slab and coverage, and the slab's size wasn't varied for this case."], "doubts": ["Some of these results are doubtful; see the notes after them."], "reacting_bonds": {"where_the_product's_search_began": "with the molecule's W brought to a Rh atom bonded to nine Rh, and its C to a Rh atom bonded to nine Rh", "bonds_to_break": ["W65–C66"], "pairs_that_the_search_drew_together": ["W65–Rh55", "C66–Rh56"]}, "outcome": "No path for this step was found, so the barrier is unknown. One search ended thus: “The search hadn't ended after 239 DFT calculations.” The product is the lowest that a separate search with the potential found, relaxed by DFT.", "values": [{"quantity": "barrier", "definition": "No path was found.", "eV": null}, {"quantity": "adsorption energy", "definition": "The energy of the adsorbed complex less that of the reactants apart. It's negative where the gas binds, before it reacts. Only places near the reacting sites were searched.", "eV": {"r²SCAN+rVV10": -3.34, "rev-vdW-DF2": -2.65, "RPBE": -0.17}, "agreement": "The slab's 2 methods with dispersion agree on the sign, and span 0.69 eV, or 21% of r²SCAN+rVV10's value. RPBE, without dispersion, has the same sign as r²SCAN+rVV10.", "zero_point_term_to_add_eV": {"r²SCAN+rVV10": -0.06}}, {"quantity": "reaction energy", "definition": "The energy of the surface after the step less that of the reactants apart. It's negative where the step releases energy.", "eV": {"r²SCAN+rVV10": -4.29, "rev-vdW-DF2": -3.66, "RPBE": -1.29}, "agreement": "The slab's 2 methods with dispersion agree on the sign, and span 0.63 eV, or 15% of r²SCAN+rVV10's value. RPBE, without dispersion, has the same sign as r²SCAN+rVV10.", "zero_point_term_to_add_eV": {"r²SCAN+rVV10": -0.09}}], "notes": ["In rev-vdW-DF2 the atoms' moments differ much from r²SCAN+rVV10's in the surface before the step, the adsorbed complex and the surface after the step.", "In RPBE the atoms' moments differ much from r²SCAN+rVV10's in the surface before the step, the adsorbed complex and the surface after the step."], "states": {"about": "All of these are r²SCAN+rVV10's, unless a key names another method. An atom's number is its place in the cell, and a bonded neighbour is any atom within about 1.3 times the sum of the covalent radii, which at a saddle can be a mere contact. Energies count from the surface before the step, with any arriving gas far away. Stiff vibrations are the harmonic ones above 1300 cm⁻¹, of the atoms around the reacting bonds alone. Atoms' moments are Hirshfeld's. Where a molecule has no bound empty level, its LUMO is a state of its box. A d band's centre is taken from 10 eV below the Fermi level to 5 eV above. The dipole is the whole cell's, and is positive where its positive end is on top.", "in_order": [{"state": "the surface before the step", "is": "a minimum", "bonded_neighbours_Å": {"Rh55": "9 Rh at 2.66 to 2.68", "Rh56": "9 Rh at 2.66 to 2.68"}, "bader_charges_e": {"Rh55": -0.05, "Rh56": -0.05}, "moments_muB": {"cell": 0.5, "Rh55": -0.46, "Rh56": -0.46}, "work_function_eV": 5.22, "d_band_centres_from_the_fermi_level_eV": {"Rh55": -1.95, "Rh56": -1.95}, "cell's_moment_by_method_muB": {"r²SCAN+rVV10": 0.5, "rev-vdW-DF2": 0.0, "RPBE": 0.0}, "dipole_e_Å": 0.01}, {"state": "the arriving gas", "is": "a molecule of WC₆O₆", "lengths_Å": {"W65–C66": 2.05}, "stiff_vibrations_per_cm": [2039, 2039, 2040, 2065, 2066, 2168], "bonded_neighbours_Å": {"W65": "C76 2.05, C68 2.05, C72 2.05, C70 2.05, C74 2.05, C66 2.05", "C66": "O67 1.14, W65 2.05"}, "bader_charges_e": {"W65": 1.63, "C66": 0.9}, "homo_lumo_gap_eV": {"r²SCAN+rVV10": 3.86}}, {"state": "the adsorbed complex", "is": "a minimum off the path, the lowest that was found with the gas whole, which may lie at another site", "energy_eV": -3.34, "lengths_Å": {"W65–C66": 2.11, "C66–Rh55": 1.96, "C70–Rh50": 1.99}, "stiff_vibrations_per_cm": [1471, 1494, 1632, 2036, 2058, 2111], "bonded_neighbours_Å": {"Rh50": "C70 1.99, 9 Rh at 2.67 to 2.79, W65 3.17", "Rh55": "C66 1.96, 9 Rh at 2.63 to 2.83, W65 2.68", "W65": "C74 2.01, C72 2.01, C76 2.05, C66 2.11, C70 2.27, C68 2.33, Rh55 2.68, Rh54 2.72, Rh50 3.17", "C66": "O67 1.21, Rh55 1.96, W65 2.11", "C70": "O71 1.23, Rh50 1.99, Rh54 2.25, Rh49 2.33, W65 2.27"}, "bader_charges_e": {"Rh50": 0.04, "Rh55": -0.08, "W65": 1.62, "C66": 0.64, "C70": 0.51, "sum over the atoms from the gas": -0.81}, "moments_muB": {"cell": 2.29, "Rh50": -0.12, "Rh55": -0.06, "W65": 0.0, "C66": 0.0, "C70": 0.0}, "work_function_eV": 5.29, "dipole_e_Å": -0.04, "other_bonds_since_the_reactants": "Rh49–C70, Rh49–O71, Rh50–W65, Rh50–C70, Rh54–W65, Rh54–C68, Rh54–C70, Rh55–C66 and 4 more formed"}, {"state": "the surface after the step", "is": "a minimum", "energy_eV": -4.29, "lengths_Å": {"W65–C66": 5.11, "W65–Rh55": 2.59, "C66–Rh56": 2.07}, "stiff_vibrations_per_cm": [1670, 1776, 1859, 1876, 2007, 2105], "bonded_neighbours_Å": {"Rh55": "W65 2.59, 9 Rh at 2.60 to 2.86", "Rh56": "C66 2.07, 9 Rh at 2.63 to 2.73", "W65": "C76 2.04, C74 2.05, C68 2.09, C70 2.13, C72 2.13, Rh59 2.58, Rh55 2.59, Rh60 2.94, Rh54 2.98", "C66": "O67 1.18, Rh52 2.06, Rh53 2.06, Rh56 2.07"}, "bader_charges_e": {"Rh55": -0.17, "Rh56": 0.07, "W65": 1.6, "C66": 0.78, "sum over the atoms from the gas": -0.49}, "moments_muB": {"cell": 1.98, "Rh55": -0.12, "Rh56": -0.21, "W65": 0.01, "C66": 0.0}, "work_function_eV": 5.72, "cell's_moment_by_method_muB": {"r²SCAN+rVV10": 2.0, "rev-vdW-DF2": 0.0, "RPBE": 0.0}, "dipole_e_Å": -0.28, "other_bonds_since_the_reactants": "Rh52–C66, Rh53–C66, Rh54–W65, Rh54–C70, Rh59–W65, Rh59–C68, Rh60–W65, Rh60–C72 and 1 more formed"}]}, "structures": {"about": "Positions in Å of the reacting groups and the atoms that hold them, with the vacuum along +z. The slab is periodic in its plane, so two bonded atoms may be printed a cell apart. The minima and saddles are r²SCAN+rVV10's.", "the surface before the step": "Rh52 1.34 3.87 12.50; Rh53 8.04 -3.09 12.50; Rh54 6.70 -0.77 12.50; Rh55 5.36 1.55 12.50; Rh56 4.02 3.87 12.50; Rh59 8.04 1.55 12.50; Rh60 6.70 3.87 12.50; Rh63 10.71 1.55 12.50", "the surface after the step": "Rh52 12.04 3.86 12.57; Rh53 8.04 -3.06 12.58; Rh54 6.69 -0.75 12.74; Rh55 5.28 1.52 12.47; Rh56 4.04 3.85 12.56; Rh59 8.13 1.53 12.48; Rh60 6.70 3.81 12.74; Rh63 10.76 1.55 12.56; W65 6.70 1.56 14.63; C66 2.68 4.64 13.91; O67 2.72 4.62 15.09; C68 8.78 1.54 14.45; O69 9.94 1.52 14.73; C70 6.66 -0.56 14.89; O71 6.60 -1.52 15.54; C72 6.65 3.67 14.87; O73 6.60 4.65 15.51; C74 4.72 1.53 15.19; O75 3.65 1.49 15.60; C76 7.19 1.56 16.60; O77 7.52 1.56 17.70"}, "notes_on_the_results": {"doubts": ["In r²SCAN+rVV10 this slab is slightly lower with weak magnetic moments, which are probably an artefact of the functional.", "One of the potential's lowest adsorbed complexes reacted as DFT relaxed it, by this step or another, so there may be a way with no barrier, or a deeper well before the saddle."]}, "run_times": ["search for the step's paths with the learned potential PET-MAD and D3(BJ), 2 runs (77 atoms): 2,977 to 5,247 s each on 16 vCPUs (AMD EPYC).", "first guesses at the step's saddles with the learned potential PET-MAD and D3(BJ), 2 runs (77 atoms): 328 to 476 s each on 16 vCPUs (AMD EPYC).", "searches for saddles and their ends with a learned potential, and not DFT, 6 runs (77 atoms): 11 to 446 s each on one shared H100.", "turning groups about their bonds, with no energies, 2 runs: 2 to 3 s each on 4 vCPUs (AMD EPYC).", "relaxations with a learned potential, and not DFT, 3 runs (77 atoms): 26 to 71 s each on one shared H100.", "checks of the proposed structures with the learned potential PET-MAD and D3(BJ), 3 runs (77 atoms): 12 to 134 s each on 8 vCPUs (AMD EPYC, Intel Xeon).", "r²SCAN+rVV10 relaxation in our DFT code, with the learned potential PET-MAD choosing the steps (64 atoms): 126 s on 16 vCPUs (AMD EPYC).", "r²SCAN+rVV10 single point in our DFT code, with a search for lower electronic states (64 atoms): 2,441 s on 16 vCPUs (AMD EPYC).", "r²SCAN+rVV10 relaxation in our DFT code, with the learned potential PET-MAD choosing the steps, 10 runs (64 to 77 atoms): 311 to 4,788 s each on 32 vCPUs (AMD EPYC, Intel Xeon).", "r²SCAN+rVV10 single point in our DFT code, with a search for lower electronic states, 10 runs (64 to 77 atoms): 328 to 898 s each on 32 vCPUs (AMD EPYC, Intel Xeon).", "r²SCAN+rVV10 relaxation of a molecule in our DFT code, with the learned potential PET-MAD choosing the steps, 2 runs (13 atoms): 105 to 215 s each on 8 vCPUs (AMD EPYC).", "r²SCAN+rVV10 single point of a molecule in our DFT code, with a search for lower electronic states (13 atoms): 50 s on 8 vCPUs (AMD EPYC).", "r²SCAN+rVV10 search for saddles and their ends in our DFT code, with the learned potential PET-MAD choosing the steps, 2 runs (77 atoms): 42,186 to 54,050 s each on 32 vCPUs (AMD EPYC, Intel Xeon).", "search for the lowest product with the learned potential PET-MAD and D3(BJ) (77 atoms): 264 s on 16 vCPUs (Intel Xeon).", "rev-vdW-DF2 single point of a molecule in our DFT code, with a search for lower electronic states (13 atoms): 41 s on 8 vCPUs (AMD EPYC).", "RPBE single point of a molecule in our DFT code, with a search for lower electronic states (13 atoms): 24 s on 8 vCPUs (AMD EPYC).", "rev-vdW-DF2 single point in our DFT code, with a search for lower electronic states, 4 runs (64 to 77 atoms): 107 to 1,116 s each on 32 vCPUs (AMD EPYC, Intel Xeon).", "RPBE single point in our DFT code, with a search for lower electronic states, 4 runs (64 to 77 atoms): 135 to 410 s each on 32 vCPUs (AMD EPYC, AMD EPYC 9755).", "r²SCAN+rVV10 force constants by finite differences in our DFT code, 4 runs (64 to 77 atoms): 601 to 10,094 s each on 32 vCPUs (AMD EPYC, Intel Xeon).", "r²SCAN+rVV10 force constants by finite differences in our DFT code (13 atoms): 570 s on 8 vCPUs (AMD EPYC)."]}